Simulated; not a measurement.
{"formula": "MgFeGe2O6", "space_group": "P2_1/c", "property": "orbital make-up of the electronic states", "method": {"name": "r²SCAN+U (U = 2.5 eV on Fe), with Löwdin's projections of the states", "program": "our DFT code", "known_error": "In our tests on eleven compounds of Cr to Ni, VASP's U, which acts on other orbitals than our DFT code's, gave the d states 1 to 9 points more of the valence edge, in one made the lowest empty state another band's, and moved the d states' centre up by up to 0.4 eV and the anion's p down by up to 0.6 in the five where those were compared, while another choice of orbitals often changes a share by 10 to 60% of itself."}, "notes": ["Our DFT code projects the states on free atoms' orbitals, made orthogonal by Löwdin's method, and our own script averages over energy, so counts and shares are approximate.", "A shell's centre is the mean energy of the middle 80% of its filled states, over all its element's atoms, and its marks are the means around their 10% and 90% points. Its count includes its share of the bonds, so a formally empty shell has one too.", "What a shell has below the lowest energy that is counted, as in the 2s bands of N, O and F, is left out, so its count can be short.", "Energies are from the valence-band top, and states are counted down to −12 eV, or −17 for Ge 4s. A shell may have gaps between its marks, so its centre is a mean and needn't be a level. Weight in a distant band can pull a mark far out, and the centre too.", "The U lowers the filled states of the shell that it acts on and raises the empty ones, so these figures depend on its size.", "The shares of the highest filled and the lowest empty state are means over any states that are degenerate with them. Those within 0.3 eV can differ, since a flatter band nearby can outweigh that state.", "The remaining notes are on the crystal's structure and ground state.", "In our tests on oxides, the gap in r²SCAN with a U missed measured ones by 0.5 eV on average, and was about as often too wide as too narrow.", "r²SCAN+U can choose the wrong magnetic order, or give one to a crystal that really has none."], "caution": "Some of these results are doubtful; see the notes after them.", "structure": {"cell": {"a": 9.825, "b": 9.044, "c": 5.387, "beta": 104.83}, "sites": [["Mg", "4e", 0.2417, 0.0117, 0.4477], ["Fe", "4e", 0.2469, 0.6565, 0.4548], ["Ge", "4e", 0.0567, 0.1624, 0.8282], ["Ge", "4e", 0.456, 0.1565, 0.2569], ["O", "4e", 0.1104, 0.1769, 0.175], ["O", "4e", 0.1271, 0.6624, 0.7505], ["O", "4e", 0.1401, 0.0179, 0.7249], ["O", "4e", 0.362, 0.6535, 0.1698], ["O", "4e", 0.3681, 0.509, 0.6979], ["O", "4e", 0.3862, 0.2071, 0.5224]], "relaxed_in": "r²SCAN+U (U = 2.5 eV on Fe)", "starting_structure": "a calculated one from the Materials Project"}, "values": {"filled_shells": {"Fe 3d": {"electrons_per_atom": 6.2, "centre_eV": -3.25, "lower_mark_eV": -6.1, "upper_mark_eV": -0.3}, "Ge 4s": {"electrons_per_atom": 0.5, "centre_eV": -9.43, "lower_mark_eV": -10.4, "upper_mark_eV": -6.8}, "Ge 4p": {"electrons_per_atom": 1.0, "centre_eV": -6.31, "lower_mark_eV": -8.0, "upper_mark_eV": -4.0}, "O 2p": {"electrons_per_atom": 5.1, "centre_eV": -4.65, "lower_mark_eV": -7.8, "upper_mark_eV": -2.6}}, "shares_within_0.3_eV_of_the_valence_band_top_percent": {"Fe 3d": 92, "O 2p": 6, "the rest": 1}, "shares_within_0.3_eV_of_the_conduction_band_bottom_percent": {"Ge 4s": 29, "O 2p": 13, "Ge 4p": 2, "Fe 3d": 1, "the rest": 55}, "shares_of_the_highest_filled_state_percent": {"Fe 3d": 93, "O 2p": 6, "the rest": 1}, "shares_of_the_lowest_empty_state_percent": {"Ge 4s": 29, "O 2p": 10, "Ge 4p": 1, "Fe 3d": 1, "the rest": 59}}, "ground_state": {"method": "r²SCAN+U", "program": "our DFT code", "energy_above_hull_meV_per_atom": 18, "magnetic_order": "antiferromagnetic"}, "notes_on_the_results": {"notes": ["The rest of the states lies in shells that aren't named, such as most elements' outer s, or in no orbital, as between the atoms. At the conduction-band bottom it is so large that the named shells are a poor description. Most metals' empty p shells aren't projected on, so their neighbours' counts and shares take in part of that weight.", "The remaining notes are on the crystal's structure and ground state.", "Another structure of this formula, one from the Materials Project in space group C2/c, lies 9 meV per atom below the crystal.", "The electrons with a U may settle in several states, and this is the lowest that a search found in this cell."]}, "run_times": {"this_property": ["Our DFT code, r²SCAN+U single point with density of states (40 atoms, 45 k-points, 396-point k-mesh for the density of states, spin-polarised): 6.5 min on 16 vCPUs (AMD EPYC)."]}}